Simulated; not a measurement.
{"formula": "CsMo3Se3", "space_group": "P6_3/m", "property": "relaxed structure and formation energy", "method": {"name": "r²SCAN+rVV10", "program": "dft", "known_error": "On compounds with a large volume per atom in our tests, it missed measured formation enthalpies by 0.06 eV per atom and volumes by 1.7% on average. Its competing phases and elements may have used any of our builds. Put on one zero, their energies agreed within 0.13 meV per atom in nine of ten, but about one magnetic run in fifty ended in another state."}, "notes": ["A learned potential took the relaxation's first steps, and DFT finished it. No distortion of lower symmetry was looked for, except any that an order of spins or orbitals brings, so the crystal may be unstable against one.", "The hull is built from a list of measured and predicted phases of these elements, in the same method. Most of those were relaxed by a learned potential and then loosely by DFT, which in a few left the potential's cell as it was.", "In our tests the cohesive energies of 22 transition metals missed by 0.4 eV per atom on average, and a compound carries its elements' errors in proportion.", "The formation energy is relative to bcc Cs, bcc Mo and trigonal Se.", "Our list of phases has no other structure of this formula, so none was compared."], "caution": "Some of these results are doubtful; see the notes after them.", "values": {"formation_energy_eV_per_atom": -0.861, "energy_above_hull_meV_per_atom": 0, "cohesive_energy_eV_per_atom": 4.7, "band_gap_eV": 0.0, "states_at_fermi_level_per_eV_per_atom": 0.009, "unenhanced_sommerfeld_coefficient_mJ_per_K2_per_mol_of_atoms": 0.02, "density_g_per_cm3": 6.15, "volume_Å3_per_atom": 25.37, "magnetic_order": "none", "dimensions_of_bonding": 3, "is_polar": false, "nearest_neighbours_Å": {"Mo–Se": 2.62, "Cs–Se": 3.64}, "neighbours": {"Cs": "9 Se (3 at 3.64 and 6 at 3.70 Å)", "Mo": "4 Se (1 at 2.62, 1 at 2.64 and 2 at 2.70 Å) and 6 Mo (2 at 2.64 and 4 at 2.71 Å)", "Se": "4 Mo (1 at 2.62, 1 at 2.64 and 2 at 2.70 Å) and 3 Cs (1 at 3.64 and 2 at 3.70 Å)"}, "lowest_mixture_of_other_formulas": [{"formula": "Cs3Mo12Se13", "space_group": "R-3", "share_of_atoms": 0.87, "formation_energy_eV_per_atom": -0.806, "structure_is_by_analogy": true}, {"formula": "Cs2Se", "space_group": "Pnma", "share_of_atoms": 0.074, "formation_energy_eV_per_atom": -1.319, "structure_is_from": "the Materials Project"}, {"formula": "Mo", "share_of_atoms": 0.056}], "energy_above_that_mixture_meV_per_atom": -62}, "measured": ["Measured: density 6.15 g/cm³ (X-ray density)."], "structure": {"cell": {"a": 9.565, "c": 4.482}, "sites": [["Cs", "2c", "1/3", "2/3", 0.25], ["Mo", "6h", 0.0244, 0.1698, 0.25], ["Se", "6h", 0.3395, 0.2891, 0.25]], "relaxed_in": "r²SCAN+rVV10", "before_relaxation": {"source": "a calculated one from the Materials Project", "space_group": "P6_3/m", "cell": {"a": 9.754, "c": 4.5}, "sites": [["Cs", "2c", "1/3", "2/3", 0.25], ["Mo", "6h", 0.024, 0.1668, 0.25], ["Se", "6h", 0.3334, 0.2843, 0.25]]}}, "notes_on_the_results": {"notes": ["The states at the Fermi level are averaged over about 0.1 eV. The mesh of k-points doesn't resolve so few, so they and the Sommerfeld coefficient are only rough.", "Through its 4 Se, Mo shares edges with 4 Mo, and corners with 4 Mo (Mo–Se–Mo 60 to 112°). That count leaves out Cs.", "The relaxed crystal is itself among the listed phases, one from the Materials Project, and the Materials Project or the COD lists a sample in its space group.", "No lower state came from starting with parallel spins.", "Any gap is under 0.05 eV, as the valence and conduction bands touch or nearly do.", "Its bands, in r²SCAN+rVV10, touch or overlap only slightly, and that functional can close a real gap."]}, "run_times": {"relaxation_and_ground_state": ["r²SCAN+rVV10 single point, 3 runs (14 atoms): from 12 s (128 k-points, light settings) to 19 s (45 k-points, spin-polarised) on 4 vCPUs (AMD EPYC), summing to 47 s.", "r²SCAN+rVV10 single point, 3 runs (14 atoms): from 8 s (128 k-points, spin-polarised, light settings) to 10 s (297 k-points) on 16 vCPUs (AMD EPYC), summing to 28 s.", "r²SCAN+rVV10 relaxation (14 atoms, 63 k-points, 5 steps): 12 s on 16 vCPUs (AMD EPYC).", "r²SCAN+rVV10 single point with band energies, 2 runs (14 atoms, 112 k-points): 11 s (bands at 58 k-points) and 24 s (bands at 287 k-points) on 16 vCPUs (AMD EPYC).", "r²SCAN+rVV10 single point with band energies (14 atoms, 112 k-points, bands at 8 k-points): 17 s on 4 vCPUs (AMD EPYC).", "Together these used 24 vCPU-minutes."]}}